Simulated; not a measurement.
{"formula": "Ba3NiAu", "space_group": "C2/m", "property": "surface energy and work function", "of": {"face": "(2 0 -1)", "termination": "Ba, with Ba at 0.11 Å, Ba at 0.24 Å and Ni at 1.59 Å beneath it as cut"}, "method": {"name": "r²SCAN+rVV10 on a slab", "program": "dft", "known_error": "In our r²SCAN tests on four faces of Fe and Ni, work functions were 0.25 to 1.0 eV too low, and Fe's mean surface energy matched measurement; other magnets' are untested."}, "notes": ["The slab was started in the crystal's magnetic order, and no other was tried at the face.", "The surface stress is rough: in our test on one face of a metal, it went from 0.8 to 1.9 N/m with the mesh and the thickness.", "Layers, chains or molecules can stay where the learned potential left them, with forces under the limit, so the outer atoms' moves are unsure.", "The cut breaks no bond between nearest neighbours.", "The slab is bare and stoichiometric. A learned potential (PET-OMat) chose its cut and starting positions, from which r²SCAN+rVV10 relaxed it. A reconstruction may have been missed, and no other thickness was tried.", "The values leave out spin–orbit coupling."], "caution": "The crystal's structure or ground state is in some doubt; see the notes after the results.", "values": {"surface_energy_J_per_m2": 0.3, "cleavage_energy_meV_per_A2": 38.0, "work_function_eV": 2.63, "tensile_surface_stress_averaged_over_directions_N_per_m": 0.1, "outer_atoms_move_out_from_slab_middle_A": {"Ba": -0.06}}, "structure": {"cell": {"a": 18.977, "b": 4.259, "c": 9.954, "beta": 102.11}, "sites": [["Ba", "4i", 0.0594, 0, 0.3579], ["Ba", "4i", 0.2197, 0, 0.7109], ["Ba", "4i", 0.3949, 0, 0.043], ["Ni", "4i", 0.2373, 0, 0.0253], ["Au", "4i", 0.4256, 0, 0.3821]], "relaxed_in": "r²SCAN+rVV10", "starting_structure": "a calculated one from the Alexandria database", "slab": {"atoms": 40, "thickness_A": 15.1, "surface_cell": {"a": 4.26, "b": 24.45, "gamma": 90.0}}}, "ground_state": {"method": "r²SCAN+rVV10", "program": "dft", "energy_above_hull_meV_per_atom": 45, "magnetic_order": "antiferromagnetic"}, "notes_on_the_results": {"notes": ["The remaining notes are on the crystal's structure and ground state.", "DFT often gives a metal weak moments that the real one lacks, so this one's may not be real."]}, "run_times": {"this_property": ["The learned potential PET-OMat, first guess at the structure, which DFT may not use (20 atoms): 9 s on 4 vCPUs (AMD EPYC).", "The learned potential PET-OMat, screening and relaxations of candidate slabs, 4 runs: from 42 s (at most 96 atoms, 1 face) to 5.8 min (at most 96 atoms, 13 faces) on 16 vCPUs (AMD EPYC), summing to 8.6 min.", "r²SCAN+rVV10 relaxation in a fixed cell, 3 runs (spin-polarised, cell with vacuum): from 5.8 min (40 atoms, 18 k-points, 5 steps) to 17 min (40 atoms, 18 k-points, 6 steps) on 16 vCPUs (Intel Xeon), summing to 35 min.", "r²SCAN+rVV10 single point, 6 runs (spin-polarised): from 4.0 min to 13 min (both of those: 40 atoms, 39 k-points, cell with vacuum) on 16 vCPUs (Intel Xeon), summing to 51 min.", "Together these used 25 vCPU-hours.", "These runs were for 3 cuts of its faces together."]}}